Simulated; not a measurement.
{"formula": "Y4IrIn", "space_group": "F-43m", "property": "electric field gradients and quadrupole couplings", "method": {"name": "r²SCAN", "program": "dft", "known_error": "These runs use the DFT code's usual PAW data, as the ground state did."}, "notes": ["The gradients are for atoms at rest. Vzz is the tensor's principal value of largest size. A coupling is the size of eQVzz/h, for the isotope's tabulated quadrupole moment Q (Stone, IAEA, INDC(NDS)-0833, 2021). A site's number counts its element's sites in the structure's order.", "Spin–orbit coupling is left out, which can move the gradients at and beside Ir and In. In our tests it moved some heavy elements' by next to nothing, and Bi's in Bi₂Se₃ by over half.", "The gradients are those of the magnetic state, whose order, uneven filling of the orbitals or slight distortion can give a site a gradient or an asymmetry that the structure's symmetry forbids. Where it makes a site's atoms differ, the largest is given. An NQR line leaves out the hyperfine field of that order, which would split it.", "The remaining notes are on the crystal's structure and ground state.", "r²SCAN can give a metal moments that are too large, or that the real one lacks, and can choose the wrong order."], "caution": "Some of these results are doubtful; see the notes after them.", "structure": {"cell": {"a": 13.688}, "sites": [["Y", "16e", 0.0987, 0.0987, 0.0987], ["Y", "24f", 0.3093, 0, 0], ["Y", "24g", 0.5581, 0.25, 0.25], ["Ir", "16e", 0.8907, 0.8907, 0.8907], ["In", "16e", 0.333, 0.333, 0.333]], "relaxed_in": "r²SCAN", "starting_structure": "a calculated one from the Materials Project"}, "values": {"sites": {"Y1": {"Vzz_1e21_V_per_m2": -0.33, "asymmetry": 0.0}, "Y2": {"Vzz_1e21_V_per_m2": 1.93, "asymmetry": 0.3}, "Y3": {"Vzz_1e21_V_per_m2": -6.65, "asymmetry": 0.25}, "Ir": {"Vzz_1e21_V_per_m2": 28.6, "asymmetry": 0.0, "Vzz_axis": "along ⟨111⟩", "isotope": "191Ir", "quadrupole_coupling_size_MHz": 564, "highest_NQR_line_MHz": 282}, "In": {"Vzz_1e21_V_per_m2": 11.6, "asymmetry": 0.0, "isotope": "115In", "quadrupole_coupling_size_MHz": 217, "highest_NQR_line_MHz": 36.2}}}, "ground_state": {"method": "r²SCAN", "program": "dft", "energy_above_hull_meV_per_atom": 7, "magnetic_order": "ferromagnetic", "kind_of_order_is_decided_in_this_method": false}, "notes_on_the_results": {"notes": ["Among the atoms of Ir, Vzz lies along 4 different directions.", "By Löwdin's projections in the DFT code, Ir's d orbitals hold 8.16 electrons, and dxy + dx²−y² − (dxz + dyz)/2 − dz² is −0.05, with z along the axis of Vzz. These counts move charge from anions to cations, so they compare only between sites with like neighbours, and to about 0.03 electron. A positive imbalance makes Vzz more positive, but uneven p orbitals, which aren't counted, often outweigh it.", "The gradient at Ir is less sure than the known error says.", "At Y1, Y2, Y3 and In, a coarser mesh of k-points may change the gradient by up to a quarter, or by 0.04 × 10²¹ V/m² where it is small."]}, "run_times": {"this_property": ["r²SCAN single point with electric field gradients (24 atoms, 7×7×7 k-mesh, spin-polarised): 6.7 min on 4 vCPUs (Intel Xeon).", "r²SCAN single point with electric field gradients on a coarser k-mesh as a check (24 atoms, 5×5×5 k-mesh, spin-polarised): 11 min on 4 vCPUs (Intel Xeon).", "r²SCAN single point (24 atoms, 5×5×5 k-mesh, spin-polarised): 46 s on 16 vCPUs (AMD EPYC).", "Together these used 82 vCPU-minutes."]}}